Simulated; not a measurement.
{"formula": "Pd8Ga2Bi", "space_group": "C2/m", "property": "plasma frequency and Fermi velocity", "method": {"name": "r²SCAN", "program": "The DFT code and BoltzTraP2 26.3.1", "known_error": "In our tests on 28 metals, its plasma frequencies missed the measured ones by 13% in the median and were mostly too high, most of all in the magnets Fe and FeSn, at 1.7 and 2.6 times the measured."}, "notes": ["BoltzTraP2 interpolated the bands from 2620 irreducible k-points. The sums over the Fermi surface are at 300 K, without spin–orbit coupling. The plasma frequency is Drude's, unscreened. All electrons are taken to have one mean free path λ, which isn't calculated. Correlations that make electrons heavier are left out."], "values": {"plasma_frequency_eV": 4.84, "rms_fermi_velocity_1e5_m_per_s": 5.72, "resistivity_times_mean_free_path_1e-16_ohm_m2": 13.6, "lowest_plasma_frequency_eV": 4.3, "highest_plasma_frequency_eV": 5.49, "resistivity_times_mean_free_path_along_best_axis_1e-16_ohm_m2": 11.4, "resistivity_times_mean_free_path_along_worst_axis_1e-16_ohm_m2": 16.8}, "structure": {"cell": {"a": 14.389, "b": 3.993, "c": 6.454, "beta": 109.81}, "sites": [["Pd", "4i", 0.0992, 0, 0.4805], ["Pd", "4i", 0.178, 0, 0.9377], ["Pd", "4i", 0.3221, 0, 0.7292], ["Pd", "4i", 0.4647, 0, 0.2679], ["Ga", "4i", 0.2974, 0, 0.3225], ["Bi", "2a", 0, 0, 0]], "relaxed_in": "r²SCAN", "starting_structure": "a calculated one from the Alexandria database"}, "ground_state": {"method": "r²SCAN", "program": "dft", "energy_above_hull_meV_per_atom": 20, "magnetic_order": "none"}, "notes_on_the_results": {"notes": ["The plasma frequency is 5.49 eV at 5° from c, 4.65 along b and 4.30 at 5° from the normal to the bc plane, with a root mean square of 4.84. On their own k-mesh, these sums have 0.43 states per eV and atom at the Fermi level.", "The resistivity times λ is 11.4 × 10⁻¹⁶ Ω m² along c, 13.7 along b and 16.8 normal to the bc plane, with a harmonic mean of 13.6."]}, "run_times": {"this_property": ["r²SCAN single point with band energies, 9 runs (11 atoms, 270 k-points): from 12 s (bands at 121 k-points) to 34 s (bands at 873 k-points) on 16 vCPUs, summing to 3.7 min.", "BoltzTraP2, band interpolation and Boltzmann transport, 4 runs (11 atoms, 5 bands): from 6 s (121 irreducible k-points) to 47 s (2,620 irreducible k-points) on 4 vCPUs (AMD EPYC), summing to 72 s.", "Together these used 64 vCPU-minutes."]}}